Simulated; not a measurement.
{"series": "Capture at the levels of Ge_Si–P_Si in β-Si₃N₄", "what_changes": "the charge", "about": "These values are gathered from the members' own records, and the series may have further members that aren't given here. A pair of members is compared in the methods that have both. The methods disagree on it if two put it in opposite orders, each by more than any stated margin, and it's otherwise too close to tell if one is within that margin. Signs are counted likewise. A percentage is null where the mean size is within the margin. Agreement between methods doesn't show that they're right.", "quantities": [{"quantity": "the level above the valence band, in eV", "methods_and_checks": ["DFT, in supercells of 120 to 224 sites, with the screened hybrid HSE06, r²SCAN with 1/ε∞ of exact exchange (DD-r²SCAN), the middle-range hybrid HISS and plain r²SCAN. Each has its own band edges and its own curves, along the line between the two charges' minima. A small v is a vacancy. HSE06's levels passed their lab check, missing 55 measured ones, mostly in Si, Ge and GaN, by 0.13 eV on average (10% of the gap), while HISS's and r²SCAN's failed it. HSE06's differences within a host missed by 0.14 eV, nearly their own mean size, its only three in oxides were about 0.4 eV too shallow, and no gate oxide or silicon nitride was checked."], "members": [{"member": "(+1/0)", "note": "0 is never the stable charge.", "HSE06": 4.59, "DD-r²SCAN": 5.19, "HISS": 5.27, "r²SCAN": 3.88}, {"member": "(-1/-2)", "note": "-2 is never the stable charge. Its own record has further notes. In Ge_Si–P_Si(-1), P has left its site. In Ge_Si–P_Si(-2), P has left its site.", "HSE06": 5.43, "DD-r²SCAN": 6.05, "HISS": 6.16, "r²SCAN": 4.69}, {"member": "(-2/-3)", "note": "-2 is never the stable charge. Its own record has further notes. In Ge_Si–P_Si(-2), P has left its site. In Ge_Si–P_Si(-3), P has left its site.", "HSE06": 4.65, "DD-r²SCAN": 5.29, "HISS": 5.26, "r²SCAN": 4.05}], "agreement": {"margin": 0.03, "all methods": {"on_each_member's_sign": {"agree": 3, "disagree": 0}, "on_each_pair's_order": {"disagree": 0}}, "DD-r²SCAN against HSE06": {"on_each_member's_sign": {"agree": 3, "disagree": 0}, "on_each_pair's_order": {"agree": 3, "disagree": 0}, "mean_difference": 0.62, "mean_absolute_difference_as_percent_of_the_mean_size": 12.7, "mean_absolute_difference_in_changes_between_members_as_percent_of_their_mean_size": 4.8}, "HISS against HSE06": {"on_each_member's_sign": {"agree": 3, "disagree": 0}, "on_each_pair's_order": {"disagree": 0}, "mean_difference": 0.673, "mean_absolute_difference_as_percent_of_the_mean_size": 13.8, "mean_absolute_difference_in_changes_between_members_as_percent_of_their_mean_size": 14.3}, "r²SCAN against HSE06": {"on_each_member's_sign": {"agree": 3, "disagree": 0}, "on_each_pair's_order": {"agree": 3, "disagree": 0}, "mean_difference": -0.683, "mean_absolute_difference_as_percent_of_the_mean_size": 14.0, "mean_absolute_difference_in_changes_between_members_as_percent_of_their_mean_size": 16.7}}}, {"quantity": "the mean of the two charges' relaxation energies, in eV", "methods_and_checks": ["DFT, in supercells of 120 to 224 sites, with the screened hybrid HSE06, r²SCAN with 1/ε∞ of exact exchange (DD-r²SCAN), the middle-range hybrid HISS and plain r²SCAN. Each has its own band edges and its own curves, along the line between the two charges' minima. A small v is a vacancy. These missed their lab check: 20 in HSE06, mostly in GaN, were too large by 0.17 eV on average (53% of their mean), as an offset and not a factor, though changes within a host were good to 28%."], "members": [{"member": "(+1/0)", "note": "0 is never the stable charge.", "HSE06": 1.29, "DD-r²SCAN": 1.43, "HISS": 1.45, "r²SCAN": 1.24}, {"member": "(-1/-2)", "note": "-2 is never the stable charge. Its own record has further notes. In Ge_Si–P_Si(-1), P has left its site. In Ge_Si–P_Si(-2), P has left its site. HSE06's, HISS's and r²SCAN's rest on an extended curve.", "HSE06": 1.35, "DD-r²SCAN": 1.44, "HISS": 1.5, "r²SCAN": 1.29}, {"member": "(-2/-3)", "note": "-2 is never the stable charge. Its own record has further notes. In Ge_Si–P_Si(-2), P has left its site. In Ge_Si–P_Si(-3), P has left its site.", "HSE06": 1.32, "DD-r²SCAN": 1.37, "HISS": 1.4, "r²SCAN": 1.28}], "agreement": {"margin": 0.03, "all methods": {"on_each_member's_sign": {"agree": 3, "disagree": 0}, "on_each_pair's_order": {"agree": 0}}, "DD-r²SCAN against HSE06": {"on_each_member's_sign": {"agree": 3, "disagree": 0}, "on_each_pair's_order": {"agree": 0, "disagree": 0, "too_close_to_tell": 3}, "mean_difference": 0.0933, "mean_absolute_difference_as_percent_of_the_mean_size": 7.1, "mean_absolute_difference_in_changes_between_members_as_percent_of_their_mean_size": 150.0}, "HISS against HSE06": {"on_each_member's_sign": {"agree": 3, "disagree": 0}, "on_each_pair's_order": {"disagree": 0}, "mean_difference": 0.13, "mean_absolute_difference_as_percent_of_the_mean_size": 9.8, "mean_absolute_difference_in_changes_between_members_as_percent_of_their_mean_size": 133.3}, "r²SCAN against HSE06": {"on_each_member's_sign": {"agree": 3, "disagree": 0}, "on_each_pair's_order": {"disagree": 0}, "mean_difference": -0.05, "mean_absolute_difference_as_percent_of_the_mean_size": 3.8, "mean_absolute_difference_in_changes_between_members_as_percent_of_their_mean_size": 33.3}}}, {"quantity": "the classical barrier to capturing an electron, in eV, where the level is in the gap and the curves give one under 2.5", "methods_and_checks": ["DFT, in supercells of 120 to 224 sites, with the screened hybrid HSE06, r²SCAN with 1/ε∞ of exact exchange (DD-r²SCAN), the middle-range hybrid HISS and plain r²SCAN. Each has its own band edges and its own curves, along the line between the two charges' minima. A small v is a vacancy. These missed their lab check: half of 16 in HSE06 were 0.12 to 2.3 eV where the measured activation energy is under 0.09, so a high one doesn't show that the real capture is slow."], "members": [{"member": "(+1/0)", "note": "0 is never the stable charge. HSE06's, HISS's and r²SCAN's rest on an extended curve.", "HSE06": 0.01, "HISS": 0.0, "r²SCAN": 0.01}, {"member": "(-1/-2)", "note": "-2 is never the stable charge. Its own record has further notes. In Ge_Si–P_Si(-1), P has left its site. In Ge_Si–P_Si(-2), P has left its site.", "DD-r²SCAN": 0.04}, {"member": "(-2/-3)", "note": "-2 is never the stable charge. Its own record has further notes. In Ge_Si–P_Si(-2), P has left its site. In Ge_Si–P_Si(-3), P has left its site.", "HSE06": 0.01, "DD-r²SCAN": 0.03, "HISS": 0.0, "r²SCAN": 0.03}]}]}